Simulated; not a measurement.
{"formula": "Rb2Na2SeS", "space_group": "P4mm", "property": "relaxed structure and formation energy", "method": {"name": "r²SCAN+rVV10", "program": "dft"}, "notes": ["A learned potential took the relaxation's first steps, and DFT finished it. No distortion of lower symmetry was looked for, except any that an order of spins or orbitals brings, so the crystal may be unstable against one.", "The hull is built from a list of measured and predicted phases of these elements, in the same method. Most of those were relaxed by a learned potential and then loosely by DFT, which in a few left the potential's cell as it was.", "A label such as Rb1 counts that element's sites, in the structure's order.", "The formation energy is relative to bcc Rb, bcc Na, trigonal Se and orthorhombic S₈.", "Our list of phases has no other structure of this formula, so none was compared.", "The gap in r²SCAN+rVV10 is typically 20 to 30% too narrow, by our tests."], "structure": {"cell": {"a": 4.747, "c": 7.662}, "sites": [["Rb", "1a", 0, 0, 0], ["Rb", "1b", 0.5, 0.5, 0.2992], ["Na", "2c", 0.5, 0, 0.662], ["Se", "1a", 0, 0, 0.4461], ["S", "1b", 0.5, 0.5, 0.8608]], "relaxed_in": "r²SCAN+rVV10", "before_relaxation": {"source": "a calculated one from the Open Quantum Materials Database", "space_group": "P4mm", "cell": {"a": 4.798, "c": 7.784}, "sites": [["Rb", "1a", 0, 0, 0], ["Rb", "1b", 0.5, 0.5, 0.2995], ["Na", "2c", 0.5, 0, 0.6606], ["Se", "1a", 0, 0, 0.4429], ["S", "1b", 0.5, 0.5, 0.8596]]}}, "values": {"formation_energy_eV_per_atom": -1.299, "energy_above_hull_meV_per_atom": 4, "cohesive_energy_eV_per_atom": 2.92, "band_gap_eV": 2.73, "gap_is_direct": false, "least_direct_gap_eV": 2.79, "density_g_per_cm3": 3.15, "volume_Å3_per_atom": 28.78, "magnetic_order": "none", "dimensions_of_bonding": 3, "is_polar": true, "nearest_neighbours_Å": {"Na–S": 2.82, "Na–Se": 2.89, "Rb–S": 3.36, "Rb–Se": 3.42}, "neighbours": {"Rb1": "1 Se at 3.42 Å, 4 Na at 3.51 Å and 4 S at 3.52 Å [1 more Se at 4.24 Å]", "Rb2": "1 S at 3.36 Å and 4 Se at 3.54 Å [RbSSe₄ square pyramid]", "Na": "2 S at 2.82 Å and 2 Se at 2.89 Å [NaS₂Se₂ tetrahedron, angles 108 to 115°]", "Se": "4 Na at 2.89 Å and 5 Rb (1 at 3.42 and 4 at 3.54 Å)", "S": "4 Na at 2.82 Å and 5 Rb (1 at 3.36 and 4 at 3.52 Å)"}, "shortest_distances_of_other_pairs_Å": {"Na–Na": 3.36}, "lowest_mixture_of_other_formulas": [{"formula": "RbNaS", "space_group": "P4/nmm", "share_of_atoms": 0.5, "formation_energy_eV_per_atom": -1.297, "structure_is_from": "the Materials Project"}, {"formula": "RbNaSe", "space_group": "P4/nmm", "share_of_atoms": 0.5, "formation_energy_eV_per_atom": -1.309, "structure_is_by_analogy": true}], "energy_above_that_mixture_meV_per_atom": 4}, "notes_on_the_results": {"notes": ["Through its 2 Se and 2 S, Na shares edges with 4 Na, and corners with 4 Na (Na–Se/S–Na 110 to 115°). That count leaves out Rb.", "No moments survive from a start with parallel spins.", "The band gap is indirect, from Z to Γ. The least direct gap lies at Γ."], "on_the_method": {"known_error": "On compounds with a large volume per atom in our tests, it missed measured formation enthalpies by 0.06 eV per atom and volumes by 1.7% on average. Its competing phases and elements may have used any of our builds. Put on one zero, their energies agreed within 0.13 meV per atom in nine of ten, but about one magnetic run in fifty ended in another state."}}, "run_times": {"relaxation_and_ground_state": ["The learned potential PET-MAD, first guess at the structure, which DFT may not use (6 atoms): 9 s on 4 vCPUs (AMD EPYC).", "r²SCAN+rVV10 single point, 2 runs (6 atoms): 10 s (216 k-points) and 14 s (75 k-points, spin-polarised) on 4 vCPUs.", "r²SCAN+rVV10 relaxation (6 atoms, 75 k-points, 6 steps): 13 s on 4 vCPUs (AMD EPYC).", "r²SCAN+rVV10 single point with band energies, 2 runs (6 atoms, 75 k-points): 7 s (bands at 12 k-points) and 15 s (bands at 59 k-points) on 4 vCPUs (AMD EPYC).", "Together these used 4.5 vCPU-minutes."]}}